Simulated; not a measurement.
{"material": "amorphous SiO₂/largely crystalline HfO₂ with an oxide layer of Li, at 10.9×10¹⁴ cations/cm²", "family": "thinner and thicker dipole layers between amorphous silica and largely crystalline hafnia", "design": {"dopant": "Li", "codopant": null, "share": 50, "cations": 12}, "added_cations_1e14_per_cm2": {"Li": 10.88}, "method": "Learned potentials made this structure. NEP89 quenched the two films, and PET-MAD relaxed them, and then, with every mass set to 25 u, melted the middle of the stack at 5000 K, held it at 3200 K for 4.5 ps, cooled it to 1400 K in 9 ps and then to 100 K, and relaxed it. r²SCAN at 500 eV (PAW, Γ point, dipole correction) then relaxed it for up to 12 steps, towards 0.12 eV/Å. Atoms tagged 0 stayed where the potentials put them, and those tagged 2 moved as one body. The undoped stacks' and crystalline oxides' values were calculated beforehand in the DFT code, with the same PAW files. A threshold shift is the vacuum step of a blank, which is the same stack with a layer of HfO₂, less this stack's. The blank's layer has as many cations as this one. What HSE06 adds to the blank is taken from a blank with eight. No cell was tested for whether bonds still join the silica to the hafnia.", "check_against_measurements": "At this dose the method failed its check. With La, Al and Y, mean shifts from the blank were 0.37 V off, where predicting no shift gives 0.29, though the three came out in the measured order. From the stack with no layer, which wasn't the check's zero, they were 0.20 V off. The measured values were interpolated or scaled from other doses, and the other elements and quantities are unchecked at this one. No measured shift was compared for Li.", "limits": "There is no silicon channel, gate metal or fixed charge, and the layer was put at the interface by hand. The potentials have no explicit long-range electrostatics. PET-MAD's energies favour large dipoles more than r²SCAN's do, so it probably exaggerates differences between layers. The slab's free faces can set its gap. The melt's height is fixed by an assumed volume for each oxide, which the added thickness mostly repeats.", "note": "This is one small glass. Its step scatters from glass to glass by 0.6 to 1.2 V, depending on the layer, so only the mean of many is a prediction. A state's shares are as the DFT code divides it among the atoms, and another division would give other shares.", "zero_of_the_shifts": "The blank only adds HfO₂ to HfO₂, which should shift nothing, yet its vacuum step lies 0.41 ± 0.05 V from that of the stack with no layer, for an unknown cause. So the zero of these shifts is unsure by about that much, and those from the blank were mostly more negative than the measured ones.", "threshold_shift_of_all_cells_V": {"mean": -1.073, "standard_error": 0.085, "cells": 125, "mean_from_the_stack_with_no_layer": -0.671}, "r2SCAN": {"vacuum_step_hafnia_less_silica_eV": 0.454, "slab_gap_eV": 3.695, "highest_filled_state_shares": {"O": 0.94, "Si": 0.0, "Hf": 0.04, "Li": 0.02}, "lowest_empty_state_shares": {"O": 0.71, "Si": 0.24, "Hf": 0.0, "Li": 0.04}, "threshold_shift_V": -2.11, "largest_force_left_eV_per_angstrom": 0.11, "dopants": {"Li": {"effective_coordination_number": 2.94, "oxygen_bond_angstrom": 1.931, "share_of_its_oxygens_on_Si": 0.44, "share_of_its_oxygens_on_Hf": 0.74}}, "Si_O_Si_bridges": 42, "oxygens_on_one_Si": 12, "O_O_bonds": 0}, "structure_from_the_learned_potentials": {"cell_angstrom": [10.5, 10.5, 28.0], "elements": "O O O O O O O O Si O Si O O O Si O Si O O Si O Si O O Si Si Si O O O Si O O O Si O Si O O O Si O O O O O O O O Si Si Si Si O Si O O O O Si O O Si O Si O Si O O O Si Si Hf O O Hf Hf O O O O Hf O O O O O Hf O Hf O O O O Hf O O Hf O Hf O Hf O O O O O O Hf O O O O Hf Hf Hf O Hf O O Hf O O O Hf O Hf O O O Hf Hf O O Hf O Hf O O O Hf O Hf O O Li Li Li Li Li Li Li Li O Li Li Li O O Li O O", "tags": "001010101101101100101000000111100101010101101000101000101111001110101011212122221212212111121121211212122211222212112122112122122122112111121211111111111111111111", "positions_angstrom": [[5.346, 7.885, 5.655], [6.791, 5.822, 6.056], [8.45, 10.328, 14.942], [0.037, 2.566, 6.871], [5.863, 6.158, 13.678], [3.437, 4.273, 8.29], [5.669, 3.575, 14.146], [1.665, 0.792, 5.903], [3.779, 8.795, 11.453], [6.238, 0.727, 10.334], [1.586, 2.216, 6.665], [7.455, 4.925, 10.21], [9.926, 0.264, 12.326], [2.336, 8.826, 7.401], [7.197, 10.188, 9.492], [1.867, 3.573, 10.225], [7.77, 0.373, 6.504], [4.191, 5.452, 6.031], [4.918, 4.649, 11.718], [1.474, 7.513, 7.878], [5.0, 1.738, 12.419], [8.383, 5.905, 6.325], [7.542, 0.557, 8.099], [5.347, 9.317, 7.851], [9.937, 8.491, 6.115], [5.214, 8.133, 8.966], [2.143, 9.734, 6.04], [10.493, 3.694, 12.118], [6.457, 8.469, 14.584], [4.105, 7.987, 10.076], [9.295, 9.405, 11.738], [5.153, 6.782, 8.05], [8.458, 3.424, 8.19], [8.393, 8.682, 12.877], [2.932, 2.97, 9.105], [3.802, 10.366, 11.057], [5.375, 6.476, 6.453], [4.854, 8.414, 12.559], [8.534, 5.994, 7.95], [2.302, 8.256, 11.847], [9.028, 3.075, 6.692], [3.898, 7.585, 14.877], [10.06, 4.814, 9.685], [8.937, 9.77, 6.204], [1.246, 5.86, 11.432], [9.098, 7.178, 5.578], [3.725, 9.862, 5.599], [1.899, 6.135, 7.098], [8.523, 10.079, 10.434], [8.52, 4.809, 9.06], [5.212, 7.656, 13.978], [2.922, 4.879, 6.859], [5.168, 9.394, 6.223], [10.449, 7.977, 7.569], [8.037, 8.837, 14.53], [0.84, 8.941, 5.336], [6.632, 8.64, 9.655], [10.292, 8.214, 11.223], [9.659, 3.077, 14.529], [10.053, 4.357, 13.611], [6.382, 10.398, 5.79], [2.355, 1.893, 8.051], [1.187, 7.446, 10.991], [4.14, 2.27, 9.932], [6.012, 1.986, 13.715], [8.192, 1.866, 5.995], [4.783, 1.16, 10.953], [2.261, 3.598, 6.067], [1.6, 7.353, 9.448], [8.988, 4.465, 5.84], [0.601, 4.443, 10.827], [4.969, 4.808, 13.302], [3.908, 2.427, 22.239], [9.418, 2.261, 17.257], [2.619, 4.18, 22.609], [2.354, 6.14, 15.13], [1.242, 4.179, 21.139], [0.12, 9.43, 20.843], [7.9, 5.922, 20.648], [7.895, 9.424, 20.648], [4.229, 2.25, 17.291], [3.905, 9.427, 22.24], [6.28, 5.834, 17.084], [5.373, 5.928, 20.841], [5.059, 7.677, 22.66], [6.589, 4.138, 18.994], [2.646, 9.428, 20.656], [5.176, 4.156, 17.298], [1.052, 7.699, 15.0], [10.46, 4.055, 17.364], [6.726, 2.668, 16.891], [7.864, 7.676, 22.601], [4.301, 10.132, 17.673], [1.5, 2.756, 16.905], [1.242, 7.68, 21.141], [9.1, 7.387, 18.203], [2.614, 0.678, 22.611], [2.751, 9.285, 18.516], [1.351, 7.662, 18.982], [3.91, 5.927, 22.237], [6.983, 0.733, 18.88], [6.494, 4.179, 21.134], [1.646, 9.306, 16.914], [10.305, 7.68, 22.664], [5.061, 4.178, 22.662], [2.616, 7.68, 22.612], [1.05, 5.962, 16.971], [1.365, 4.181, 19.0], [9.153, 9.427, 22.232], [2.65, 5.931, 20.656], [0.123, 2.43, 20.843], [5.369, 9.43, 20.844], [3.943, 4.361, 18.858], [9.155, 2.428, 22.233], [5.742, 0.724, 16.904], [9.71, 1.09, 14.146], [5.056, 0.679, 22.664], [2.657, 2.53, 18.506], [7.863, 0.68, 22.597], [10.303, 0.678, 22.661], [0.087, 8.019, 16.891], [6.772, 9.48, 16.967], [7.866, 4.181, 22.61], [3.852, 7.485, 18.354], [6.486, 0.679, 21.132], [7.897, 2.436, 20.649], [7.98, 9.202, 18.472], [0.126, 5.93, 20.848], [10.308, 4.177, 22.663], [1.783, 0.718, 18.969], [1.24, 0.679, 21.139], [9.155, 5.926, 22.235], [8.873, 5.424, 13.424], [8.817, 5.011, 16.578], [6.489, 7.679, 21.131], [3.508, 5.266, 16.577], [2.555, 5.94, 18.435], [7.534, 1.829, 13.23], [0.92, 0.642, 14.848], [2.648, 2.425, 20.657], [7.91, 5.809, 18.343], [5.37, 2.43, 20.843], [7.952, 2.564, 18.548], [9.189, 4.23, 18.944], [9.652, 9.734, 17.587], [8.072, 1.379, 11.556], [5.234, 6.447, 18.958], [2.098, 1.909, 15.421], [7.596, 5.521, 12.048], [5.361, 8.134, 17.238], [10.085, 6.885, 14.11], [1.817, 9.442, 15.05], [5.703, 4.494, 10.158], [6.692, 7.588, 19.055], [8.196, 3.309, 15.772], [0.347, 0.674, 17.259], [3.052, 4.957, 11.843], [3.424, 5.067, 13.71], [0.822, 5.067, 14.297], [7.928, 6.017, 15.219], [8.909, 7.764, 15.367], [5.536, 1.027, 14.921]]}, "structure_after_r2SCAN": {"cell_angstrom": [10.5, 10.5, 28.0], "elements": "O O O O O O O O Si O Si O O O Si O Si O O Si O Si O O Si Si Si O O O Si O O O Si O Si O O O Si O O O O O O O O Si Si Si Si O Si O O O O Si O O Si O Si O Si O O O Si Si Hf O O Hf Hf O O O O Hf O O O O O Hf O Hf O O O O Hf O O Hf O Hf O Hf O O O O O O Hf O O O O Hf Hf Hf O Hf O O Hf O O O Hf O Hf O O O Hf Hf O O Hf O Hf O O O Hf O Hf O O Li Li Li Li Li Li Li Li O Li Li Li O O Li O O", "tags": "001010101101101100101000000111100101010101101000101000101111001110101011212122221212212111121121211212122211222212112122112122122122112111121211111111111111111111", "positions_angstrom": [[5.346, 7.885, 5.655], [6.791, 5.822, 6.056], [8.547, 10.485, 14.78], [0.037, 2.566, 6.871], [5.906, 6.298, 13.38], [3.437, 4.273, 8.29], [5.891, 3.726, 13.847], [1.665, 0.792, 5.903], [3.761, 8.89, 11.429], [6.139, 0.628, 10.238], [1.586, 2.216, 6.665], [7.461, 4.942, 10.21], [10.003, 0.347, 12.159], [2.336, 8.826, 7.401], [7.179, 10.15, 9.469], [1.848, 3.559, 10.207], [7.77, 0.373, 6.504], [4.191, 5.452, 6.031], [4.774, 4.735, 11.55], [1.474, 7.513, 7.878], [5.066, 1.777, 12.341], [8.383, 5.905, 6.325], [7.542, 0.557, 8.099], [5.347, 9.317, 7.851], [9.937, 8.491, 6.115], [5.214, 8.133, 8.966], [2.143, 9.734, 6.04], [10.51, 3.726, 12.111], [6.552, 8.532, 14.515], [4.093, 8.077, 10.055], [9.344, 9.463, 11.665], [5.153, 6.782, 8.05], [8.458, 3.424, 8.19], [8.458, 8.764, 12.816], [2.932, 2.97, 9.105], [3.677, 10.459, 11.035], [5.375, 6.476, 6.453], [4.92, 8.631, 12.482], [8.534, 5.994, 7.95], [2.324, 8.265, 11.84], [9.028, 3.075, 6.692], [3.989, 7.658, 14.719], [10.067, 4.808, 9.653], [8.937, 9.77, 6.204], [1.244, 5.875, 11.404], [9.098, 7.178, 5.578], [3.725, 9.862, 5.599], [1.899, 6.135, 7.098], [8.527, 10.095, 10.365], [8.52, 4.809, 9.06], [5.306, 7.774, 13.84], [2.922, 4.879, 6.859], [5.168, 9.394, 6.223], [10.449, 7.977, 7.569], [8.125, 8.971, 14.469], [0.84, 8.941, 5.336], [6.67, 8.577, 9.605], [10.324, 8.261, 11.131], [9.642, 3.218, 14.48], [10.092, 4.488, 13.583], [6.382, 10.398, 5.79], [2.355, 1.893, 8.051], [1.209, 7.463, 10.978], [4.16, 2.295, 9.892], [6.186, 2.114, 13.521], [8.192, 1.866, 5.995], [4.763, 1.166, 10.913], [2.261, 3.598, 6.067], [1.634, 7.345, 9.436], [8.988, 4.465, 5.84], [0.604, 4.46, 10.805], [5.02, 4.911, 13.116], [4.058, 2.684, 22.125], [9.614, 2.47, 17.24], [2.769, 4.437, 22.495], [2.46, 6.27, 15.066], [1.392, 4.436, 21.025], [0.27, 9.686, 20.728], [8.05, 6.179, 20.534], [8.044, 9.681, 20.534], [4.431, 2.481, 17.251], [4.055, 9.684, 22.125], [6.489, 6.029, 16.898], [5.523, 6.185, 20.727], [5.209, 7.934, 22.546], [6.741, 4.405, 18.886], [2.796, 9.684, 20.542], [5.345, 4.392, 17.23], [1.168, 7.849, 14.919], [10.622, 4.279, 17.281], [6.905, 2.923, 16.788], [8.014, 7.932, 22.486], [4.471, 10.326, 17.516], [1.686, 3.008, 16.771], [1.392, 7.937, 21.026], [9.264, 7.631, 18.138], [2.764, 0.934, 22.496], [2.892, 9.542, 18.382], [1.487, 7.928, 18.838], [4.06, 6.184, 22.123], [7.121, 0.981, 18.759], [6.644, 4.435, 21.02], [1.803, 9.561, 16.768], [10.455, 7.936, 22.55], [5.211, 4.434, 22.547], [2.766, 7.937, 22.498], [1.219, 6.177, 16.884], [1.523, 4.413, 18.891], [9.303, 9.684, 22.117], [2.8, 6.188, 20.541], [0.273, 2.686, 20.729], [5.519, 9.686, 20.73], [4.111, 4.622, 18.787], [9.305, 2.685, 22.118], [5.918, 0.962, 16.812], [9.754, 1.261, 13.961], [5.206, 0.935, 22.549], [2.814, 2.777, 18.39], [8.013, 0.937, 22.482], [10.453, 0.935, 22.546], [0.262, 8.248, 16.84], [6.967, 9.735, 16.834], [8.016, 4.437, 22.495], [3.994, 7.73, 18.255], [6.636, 0.936, 21.017], [8.047, 2.693, 20.534], [8.139, 9.44, 18.366], [0.276, 6.187, 20.734], [10.458, 4.433, 22.548], [1.941, 0.968, 18.839], [1.39, 0.936, 21.024], [9.305, 6.183, 22.12], [8.968, 5.598, 13.352], [9.012, 5.25, 16.479], [6.639, 7.936, 21.016], [3.664, 5.475, 16.51], [2.725, 6.179, 18.347], [7.67, 1.908, 12.936], [0.985, 0.863, 14.622], [2.798, 2.682, 20.543], [8.076, 6.057, 18.243], [5.52, 2.686, 20.729], [8.11, 2.812, 18.452], [9.342, 4.489, 18.848], [9.808, 9.964, 17.479], [8.421, 1.472, 11.349], [5.377, 6.694, 18.857], [2.093, 2.189, 15.203], [7.645, 5.727, 12.052], [5.494, 8.496, 17.221], [10.169, 6.963, 14.186], [1.857, 9.654, 14.899], [5.705, 4.487, 10.096], [6.831, 7.834, 18.918], [8.302, 3.596, 15.718], [0.481, 0.924, 17.221], [2.964, 4.896, 11.907], [3.518, 5.083, 13.704], [0.893, 5.156, 14.259], [7.929, 6.258, 15.285], [9.01, 7.942, 15.332], [5.784, 1.25, 14.815]]}, "run_times": ["melt and quench of 2 cells with the learned potential PET-MAD, 64 runs (162 atoms): 2,382 to 5,534 s each on 4 vCPUs (AMD EPYC, Intel Xeon).", "r²SCAN relaxation, 125 runs (162 atoms): 84 to 815 s each on 16 vCPUs (AMD EPYC, Intel Xeon).", "HSE06 single point, 4 runs (162 atoms): 413 to 590 s each on 16 vCPUs (AMD EPYC)."]}